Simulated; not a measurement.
{"formula": "Ca8RhPd2", "space_group": "Cm", "property": "electric field gradients and quadrupole couplings", "method": {"name": "r²SCAN", "program": "our DFT code", "known_error": "In our tests on 74 crystals, 83 quadrupole couplings of various elements lay typically 10% from the measured ones, and within 25% four times in five, though small ones can be far off."}, "notes": ["The gradients are for atoms at rest. Vzz is the tensor's principal value of largest size. A coupling is the size of eQVzz/h, for the isotope's tabulated quadrupole moment Q (Stone, IAEA, INDC(NDS)-0833, 2021). A site's number counts its element's sites in the structure's order.", "The gradient at Pd is what is left of large parts that cancel. In our repeats of gradients over 0.3 × 10²¹ V/m² that passed our other checks, our DFT code's and VASP's sizes differed by over a quarter at 3 of 36 sites of Pd and 12 of 55 of Pt."], "caution": "Some of these results are doubtful; see the notes after them.", "structure": {"cell": {"a": 8.629, "b": 12.937, "c": 6.446, "beta": 110.89}, "sites": [["Ca", "2a", 0, 0, 0], ["Ca", "2a", 0.3006, 0, 0.6228], ["Ca", "4b", 0.1377, 0.301, 0.7878], ["Ca", "4b", 0.357, 0.3702, 0.3855], ["Ca", "4b", 0.4397, 0.1337, 0.1781], ["Rh", "2a", 0.6421, 0, 0.0102], ["Pd", "4b", 0.1654, 0.1846, 0.3329]], "relaxed_in": "r²SCAN", "starting_structure": "a calculated one from the Alexandria database"}, "values": {"sites": {"Ca1": {"Vzz_1e21_V_per_m2": 0.94, "asymmetry": 0.34, "Vzz_axis": "along c", "isotope": "43Ca", "quadrupole_coupling_size_MHz": 0.924, "highest_NQR_line_MHz": 0.196}, "Ca2": {"Vzz_1e21_V_per_m2": 2.28, "asymmetry": 0.21, "Vzz_axis": "at 81° to its shortest bond (to Pd)", "isotope": "43Ca", "quadrupole_coupling_size_MHz": 2.25, "highest_NQR_line_MHz": 0.481}, "Ca3": {"Vzz_1e21_V_per_m2": -2.6, "asymmetry": 0.37, "Vzz_axis": "at 20° to its shortest bond (to Rh)", "isotope": "43Ca", "quadrupole_coupling_size_MHz": 2.57, "highest_NQR_line_MHz": 0.542}, "Ca4": {"Vzz_1e21_V_per_m2": 1.52, "asymmetry": 0.24, "Vzz_axis": "at 69° to its shortest bond (to Pd)", "isotope": "43Ca", "quadrupole_coupling_size_MHz": 1.5, "highest_NQR_line_MHz": 0.319}, "Ca5": {"Vzz_1e21_V_per_m2": 3.05, "asymmetry": 0.76, "Vzz_axis": "at 86° to its shortest bond (to Rh)", "isotope": "43Ca", "quadrupole_coupling_size_MHz": 3.01, "highest_NQR_line_MHz": 0.604}, "Rh": {"Vzz_1e21_V_per_m2": 2.77, "asymmetry": 1.0}, "Pd": {"Vzz_1e21_V_per_m2": -7.3, "asymmetry": 0.37, "isotope": "105Pd", "quadrupole_coupling_size_MHz": 116, "highest_NQR_line_MHz": 34.0}}}, "ground_state": {"method": "r²SCAN", "program": "our DFT code", "energy_above_hull_meV_per_atom": 78, "magnetic_order": "none"}, "notes_on_the_results": {"notes": ["At Rh and Pd, a coarser mesh of k-points may change the gradient by up to a quarter, or by 0.04 × 10²¹ V/m² where it is small.", "Where the asymmetry is near 1, Vzz's sign and axis say little."]}, "run_times": {"this_property": ["Our DFT code, r²SCAN single point with electric field gradients, 2 runs (11 atoms): 20 s (270 k-points) and 47 s (576 k-points) on 16 vCPUs (AMD EPYC)."]}}